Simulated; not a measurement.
{"formula": "EuCu3Mn4O12", "space_group": "Im-3", "property": "Mössbauer parameters", "of": {"nucleus": "151Eu"}, "method": {"name": "r²SCAN", "program": "dft", "known_error": "In our tests its isomer shifts missed 26 measured ones by 1.3 mm/s on average, of a range of 14."}, "notes": ["The parameters are for atoms at rest. Velocities are for the γ ray of 21.54 keV. They are calculated without the U, on the structure and in the magnetic order that r²SCAN+U gave. The coupling is eQVzz, for the ground level's tabulated quadrupole moment Q of +903 mb (Stone, IAEA, INDC(NDS)-0833, 2021).", "The isomer shift is against EuF₃, from the density at the nucleus by a straight line that is fitted to the measured shifts of 26 sites. It spreads the shifts of Eu(II) about half as widely again as they are measured. For Eu(III) it has held only in oxides and a fluoride. Beside Cl and Br, r²SCAN left that ion partly divalent, and its shift 4 mm/s too low. We haven't compared this nucleus's calculated couplings with measured ones.", "Spin–orbit coupling is left out, which can move the gradients at and beside Eu. In our tests it moved some heavy elements' by next to nothing, and Bi's in Bi₂Se₃ by over half.", "The gradients are those of the magnetic state, whose order, uneven filling of the orbitals or slight distortion can give a site a gradient or an asymmetry that the structure's symmetry forbids.", "In a metal, Eu that is really trivalent or of intermediate valence can come out too nearly divalent, with a shift that is several mm/s too low.", "The remaining notes are on the crystal's structure and ground state.", "r²SCAN puts Eu's filled 4f levels too high, which narrows the gap of a compound of divalent Eu or closes it, and its volume can be 5% too small. It also binds trivalent Eu too weakly, by about 0.6 eV for each Eu atom beyond its usual error, in our test against measurement.", "r²SCAN+U can choose the wrong magnetic order, or give one to a crystal that really has none."], "caution": "The crystal's structure or ground state is in some doubt; see the notes after the results.", "values": {"sites": {"Eu": {"isomer_shift_mm_per_s": -2.6, "quadrupole_coupling_mm_per_s": null}}}, "structure": {"cell": {"a": 7.273}, "sites": [["Eu", "2a", 0, 0, 0], ["Cu", "6b", 0, 0.5, 0.5], ["Mn", "8c", 0.25, 0.25, 0.25], ["O", "24g", 0, 0.1807, 0.3002]], "relaxed_in": "r²SCAN+U (U = 3 eV on Cu and 1.7 eV on Mn)", "starting_structure": "a calculated one from the Materials Project"}, "ground_state": {"method": "r²SCAN+U", "program": "dft", "energy_above_hull_meV_per_atom": 0, "magnetic_order": "ferrimagnetic", "kind_of_order_is_decided_in_this_method": false}, "notes_on_the_results": {"notes": ["At Eu the calculation gives a quadrupole coupling eQVzz of −6.13 mm/s, from Vzz = −4.87 along ⟨111⟩ and η = 0, with Vzz in 10²¹ V/m².", "No quadrupole coupling is given as a value, since the f shell isn't half full, and this calculation can't be relied on for which of its orbitals are filled.", "No hyperfine field is given, since in our tests at Eu and Gd its contact part was 3 to 8 times the whole measured field.", "The structure's symmetry would allow no gradient at Eu, but the magnetic order, or a distortion too slight to be shown, breaks that symmetry.", "The remaining notes are on the crystal's structure and ground state.", "Its Eu has a moment of about 6 μB, which marks it as trivalent, or nearly so. The real trivalent ion has no moment in its ground state, since its orbital moment, which is left out here, cancels its spin. r²SCAN+U also puts its one empty majority-spin 4f level at or just above the Fermi level, which closes any real gap or makes it far too narrow.", "The magnetic order is undecided, since the states that were compared may fill their orbitals differently.", "The electrons with a U may settle in several states, and this is the lowest that a search found in this cell.", "The crystal comes out as a metal with its U, which suits insulators: a U favours moments, and an order of charges or orbitals that would open a gap can be missed."]}, "run_times": {"this_property": ["r²SCAN single point (20 atoms, 4×4×4 k-mesh, spin-polarised): 73 s on 4 vCPUs (AMD EPYC).", "r²SCAN single point (20 atoms, 8×8×8 k-mesh, spin-polarised): 82 s on 16 vCPUs (AMD EPYC).", "r²SCAN single point with electric field gradients, 2 runs (20 atoms, spin-polarised): 89 s (8×8×8 k-mesh) and 3.6 min (10×10×10 k-mesh) on 16 vCPUs (AMD EPYC).", "Together these used 1.8 vCPU-hours."]}}